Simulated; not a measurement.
{"formula": "Ca2RuSn3", "space_group": "P6_3/mmc", "property": "Mössbauer parameters", "of": {"nucleus": "119Sn"}, "method": {"name": "r²SCAN", "program": "dft", "known_error": "In our tests its isomer shifts missed 27 measured ones by 0.12 mm/s on average, and its splittings were typically a quarter off, and too large for tin(II)."}, "notes": ["The parameters are for atoms at rest. Velocities are for the γ ray of 23.87 keV. The splitting has the sign of eQVzz, for the excited level's tabulated quadrupole moment Q of −132 mb (Stone, IAEA, INDC(NDS)-0833, 2021).", "The isomer shift is against CaSnO₃ or SnO₂, from the density at the nucleus by a straight line that is fitted to the measured shifts of 27 sites. How well it ranks similar crystals hasn't been tested.", "Spin–orbit coupling is left out, which can move the gradients at and beside Sn. In our tests it moved some heavy elements' by next to nothing, and Bi's in Bi₂Se₃ by over half."], "caution": "The crystal's structure or ground state is in some doubt; see the notes after the results.", "structure": {"cell": {"a": 6.047, "c": 8.839}, "sites": [["Ca", "4f", "1/3", "2/3", 0.054], ["Ru", "2a", 0, 0, 0], ["Sn", "6h", 0.834, 0.668, 0.25]], "relaxed_in": "r²SCAN", "starting_structure": "a calculated one from the Alexandria database"}, "values": {"sites": {"Sn": {"isomer_shift_mm_per_s": 1.83, "quadrupole_splitting_mm_per_s": 1.8, "Vzz_1e21_V_per_m2": -21.6, "asymmetry": 0.12, "Vzz_axis": "along c"}}}, "ground_state": {"method": "r²SCAN", "program": "dft", "energy_above_hull_meV_per_atom": 71, "magnetic_order": "none"}, "notes_on_the_results": {"notes": ["By Löwdin's projections, Sn's valence shell holds 1.35 s and 2.92 p electrons, of which the p orbital along the axis of Vzz holds 1.18 electrons, and the two across it 0.87 each on average. These counts move charge from anions to cations, so they compare only between sites with like neighbours, and to about 0.03 electron. In our tests such counts followed large changes of a gradient, but not always those of about 10%. In a few test crystals an s electron was worth about +3.6 mm/s of shift, and a p electron −0.4.", "The remaining notes are on the crystal's structure and ground state.", "The ground state's bands, in r²SCAN, touch or overlap only slightly, and that functional can close a real gap."]}, "run_times": {"this_property": ["r²SCAN single point with electric field gradients (12 atoms, 968 k-points): 10 s on 16 vCPUs (AMD EPYC).", "r²SCAN single point with electric field gradients (12 atoms, 384 k-points): 19 s on 4 vCPUs (AMD EPYC).", "r²SCAN single point (12 atoms, 384 k-points): 30 s on 4 vCPUs (AMD EPYC).", "Together these used 5.9 vCPU-minutes."]}}